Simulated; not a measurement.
{"formula": "CsAgHfTe2Se", "space_group": "P2_1/m", "property": "orbital make-up of the electronic states", "method": {"name": "r²SCAN+rVV10, with Löwdin's projections of the states", "program": "our DFT code", "known_error": "In our tests on 61 crystals, our DFT code and VASP agreed within 0.05 eV on a centre and 1 point on a share nine times in ten, but another choice of orbitals often changes a share by 10 to 60% of itself, and typically moves a centre by 0.1 eV, or by 0.3 for an early metal's d and 0.7 for a metal's p."}, "notes": ["Our DFT code projects the states on free atoms' orbitals, made orthogonal by Löwdin's method, and our own script averages over energy, so counts and shares are approximate.", "A shell's centre is the mean energy of the middle 80% of its filled states, over all its element's atoms, and its marks are the means around their 10% and 90% points. Its count includes its share of the bonds, so a formally empty shell has one too.", "Energies are from the valence-band top, and states are counted down to −12 eV, or −17 for Cs 5p, Hf 5d, Te 5s, Te 5p and Se 4p. A shell may have gaps between its marks, so its centre is a mean and needn't be a level. Weight in a distant band can pull a mark far out, and the centre too.", "The shares of the highest filled and the lowest empty state are means over any states that are degenerate with them. Those within 0.3 eV can differ, since a flatter band nearby can outweigh that state.", "The rest of the states lies in shells that aren't named, such as most elements' outer s, or in no orbital, as between the atoms. Most metals' empty p shells aren't projected on, so their neighbours' counts and shares take in part of that weight.", "The empty d shell of Cs isn't projected on, so the other atoms' shares take in part of that weight.", "These states are calculated without spin–orbit coupling, which would split Cs 5p, Hf 5d, Se 4p and Te 5p.", "The remaining notes are on the crystal's structure and ground state.", "r²SCAN+rVV10 puts Cu's and Ag's filled d levels too high, so such a compound's gap is typically 0.6 to 1.1 eV too narrow, and can close."], "structure": {"cell": {"a": 9.232, "b": 4.125, "c": 10.729, "beta": 113.56}, "sites": [["Cs", "2e", 0.2355, 0.25, 0.227], ["Ag", "2e", 0.4297, 0.25, 0.8971], ["Hf", "2e", 0.8222, 0.25, 0.3507], ["Te", "2e", 0.3896, 0.25, 0.6268], ["Te", "2e", 0.7632, 0.25, 0.0698], ["Se", "2e", 0.9756, 0.25, 0.6253]], "relaxed_in": "r²SCAN+rVV10", "starting_structure": "a calculated one from the Open Quantum Materials Database"}, "values": {"filled_shells": {"Cs 5p": {"electrons_per_atom": 6.0, "centre_eV": -9.32, "lower_mark_eV": -9.7, "upper_mark_eV": -9.1}, "Ag 4d": {"electrons_per_atom": 9.9, "centre_eV": -4.69, "lower_mark_eV": -5.4, "upper_mark_eV": -3.1}, "Hf 5d": {"electrons_per_atom": 2.7, "centre_eV": null, "lower_mark_eV": null, "upper_mark_eV": -1.6}, "Te 5s": {"electrons_per_atom": 1.8, "centre_eV": -11.42, "lower_mark_eV": -11.7, "upper_mark_eV": -8.4}, "Te 5p": {"electrons_per_atom": 4.7, "centre_eV": -2.73, "lower_mark_eV": -5.0, "upper_mark_eV": -1.2}, "Se 4p": {"electrons_per_atom": 4.7, "centre_eV": -3.5, "lower_mark_eV": -5.1, "upper_mark_eV": -1.6}}, "shares_within_0.3_eV_of_the_valence_band_top_percent": {"Te 5p": 68, "Hf 5d": 14, "Ag 4d": 11, "Se 4p": 4, "the rest": 2}, "shares_within_0.3_eV_of_the_conduction_band_bottom_percent": {"Hf 5d": 72, "Se 4p": 9, "Te 5p": 4, "Te 5s": 1, "Ag 4d": 1, "the rest": 13}, "shares_of_the_highest_filled_state_percent": {"Te 5p": 70, "Hf 5d": 13, "Ag 4d": 10, "Se 4p": 6, "the rest": 1}, "shares_of_the_lowest_empty_state_percent": {"Hf 5d": 74, "Se 4p": 9, "Te 5s": 2, "Te 5p": 1, "the rest": 14}}, "ground_state": {"method": "r²SCAN+rVV10", "program": "our DFT code", "energy_above_hull_meV_per_atom": 0, "magnetic_order": "none"}, "notes_on_the_results": {"notes": ["Part of Hf 5d lies far down, among the s bands, which pull its lower mark down to −9.7 eV, and can pull its centre too, which comes out at −3.70 eV, so neither is given as a value.", "The highest energy at which Cs 5p holds most of the states is −9.00 eV, and the next band begins 3.15 eV above that."]}, "run_times": {"this_property": ["Our DFT code, r²SCAN+rVV10 single point with density of states (12 atoms, 84 k-points, 588-point k-mesh for the density of states): 78 s on 16 vCPUs (Intel Xeon)."]}}